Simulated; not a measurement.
{"material": "amorphous SiO₂/largely crystalline HfO₂ with an oxide layer of 50% Po and 50% Ti", "family": "dipole layers between amorphous silica and largely crystalline hafnia", "design": {"dopant": "Po", "codopant": "Ti", "share": 50}, "added_cations_1e14_per_cm2": {"Po": 3.63, "Ti": 3.63}, "method": "Learned potentials made this structure. NEP89 quenched the two films, and PET-MAD relaxed them, and then, with every mass set to 25 u, melted the middle of the stack at 5000 K, held it at 3200 K for 4.5 ps, cooled it to 1400 K in 9 ps and then to 100 K, and relaxed it. r²SCAN at 500 eV (PAW, Γ point, dipole correction) then relaxed it for up to 12 steps, towards 0.12 eV/Å. Atoms tagged 0 stayed where the potentials put them, and those tagged 2 moved as one body. The undoped stacks' and crystalline oxides' values were calculated beforehand in the DFT code, with the same PAW files. A threshold shift is the vacuum step of a blank, which is the same stack with a layer of HfO₂, less this stack's.", "check_against_measurements": "This method missed its check: for six elements, differences between mean shifts were 0.32 V off, where 0.25 was allowed and predicting no change gives 0.44. That supports a large change's direction, and not its size. The other quantities are unchecked. No measured shift was compared for Po. Measured with Ti alone, in other stacks: about +0.25 V for 1 nm of its oxide (Maeng et al., Applied Physics Letters 96, 082905, 2010).", "limits": "There is no silicon channel, gate metal or fixed charge, and the layer was put at the interface by hand. The potentials have no explicit long-range electrostatics. PET-MAD's energies favour large dipoles more than r²SCAN's do, so it probably exaggerates differences between layers. The slab's free faces can set its gap. The melt's height is fixed by an assumed volume for each oxide, which the added thickness mostly repeats.", "note": "This is one small glass. Its step scatters from glass to glass by 0.6 to 1.2 V, depending on the layer, so only the mean of many is a prediction. A state's shares are as the DFT code divides it among the atoms, and another division would give other shares.", "zero_of_the_shifts": "The blank only adds HfO₂ to HfO₂, which should shift nothing, yet its vacuum step lies 0.26 ± 0.05 V from that of the stack with no layer, for an unknown cause. So the zero of these shifts is unsure by about that much, and those from the blank were mostly more negative than the measured ones.", "threshold_shift_of_all_cells_V": {"mean": -0.823, "standard_error": 0.069, "cells": 125, "mean_from_the_stack_with_no_layer": -0.55}, "r2SCAN": {"vacuum_step_hafnia_less_silica_eV": -0.204, "slab_gap_eV": 2.219, "highest_filled_state_shares": {"O": 0.94, "Si": 0.0, "Hf": 0.05, "Po": 0.0, "Ti": 0.01}, "lowest_empty_state_shares": {"O": 0.45, "Si": 0.04, "Hf": 0.0, "Po": 0.44, "Ti": 0.07}, "threshold_shift_V": -1.178, "largest_force_left_eV_per_angstrom": 0.111, "dopants": {"Po": {"effective_coordination_number": 3.63, "oxygen_bond_angstrom": 2.069, "share_of_its_oxygens_on_Si": 0.33, "share_of_its_oxygens_on_Hf": 0.6}, "Ti": {"effective_coordination_number": 4.4, "oxygen_bond_angstrom": 1.859, "share_of_its_oxygens_on_Si": 0.12, "share_of_its_oxygens_on_Hf": 0.76}}, "Si_O_Si_bridges": 44, "oxygens_on_one_Si": 8, "O_O_bonds": 0}, "structure_from_the_learned_potentials": {"cell_angstrom": [10.5, 10.5, 29.0], "elements": "O O O O O O O O Si O Si O O O Si O Si O O Si O Si O O Si Si Si O O O Si O O O Si O Si O O O Si O O O O O O O O Si Si Si Si O Si O O O O Si O O Si O Si O Si O O O Si Si Hf O O Hf Hf O O O O Hf O O O O O Hf O Hf O O O O Hf O O Hf O Hf O Hf O O O O O O Hf O O O O Hf Hf Hf O Hf O O Hf O O O Hf O Hf O O O Hf Hf O O Hf O Hf O O O Hf O Hf O Po Ti O Po O O Ti O Po O O O O Ti Po O O O O O Ti O O O", "tags": "001010101101101100101000000111100101010101101000101000101111001110101011212122221212212111121121211212122211222212112122112122122122112111121211111111111111111111111111", "positions_angstrom": [[5.346, 7.885, 5.381], [6.791, 5.822, 5.782], [6.538, 10.385, 10.312], [0.037, 2.566, 6.597], [4.775, 5.839, 15.245], [3.437, 4.273, 8.016], [8.599, 5.818, 11.925], [1.665, 0.792, 5.629], [4.263, 9.778, 13.003], [7.48, 2.137, 10.214], [1.586, 2.216, 6.391], [7.247, 4.998, 9.766], [0.835, 9.572, 10.493], [2.336, 8.826, 7.128], [7.668, 0.69, 9.456], [1.748, 3.614, 9.763], [7.77, 0.373, 6.23], [4.191, 5.452, 5.758], [7.311, 1.35, 12.905], [1.474, 7.513, 7.604], [7.116, 3.846, 12.123], [8.383, 5.905, 6.051], [7.542, 0.557, 7.826], [5.347, 9.317, 7.578], [9.937, 8.491, 5.841], [5.214, 8.133, 8.692], [2.143, 9.734, 5.767], [0.448, 4.391, 11.911], [5.272, 8.863, 12.084], [3.994, 8.09, 9.709], [10.306, 0.234, 10.992], [5.153, 6.782, 7.777], [8.458, 3.424, 7.917], [2.594, 2.746, 12.039], [2.932, 2.97, 8.831], [3.453, 0.274, 11.978], [5.375, 6.476, 6.18], [5.911, 6.212, 11.727], [8.534, 5.994, 7.677], [2.485, 7.854, 11.619], [9.028, 3.075, 6.419], [5.223, 2.213, 11.746], [9.838, 4.995, 9.699], [8.937, 9.77, 5.931], [0.113, 7.07, 11.274], [9.098, 7.178, 5.305], [3.725, 9.862, 5.326], [1.899, 6.135, 6.824], [9.147, 0.177, 9.872], [8.52, 4.809, 8.787], [6.561, 8.93, 11.056], [2.922, 4.879, 6.585], [5.168, 9.394, 5.949], [10.449, 7.977, 7.296], [6.28, 1.323, 14.203], [0.84, 8.941, 5.062], [6.502, 8.001, 9.702], [0.376, 1.754, 11.048], [9.921, 10.409, 12.551], [1.235, 3.118, 11.22], [6.382, 10.398, 5.516], [2.355, 1.893, 7.778], [1.269, 8.027, 10.598], [3.788, 2.011, 9.791], [6.818, 2.333, 11.698], [8.192, 1.866, 5.722], [3.751, 1.762, 11.409], [2.261, 3.598, 5.794], [1.545, 7.278, 9.188], [8.988, 4.465, 5.567], [10.025, 5.56, 11.2], [7.153, 5.258, 11.373], [4.0, 2.464, 23.512], [7.914, 8.627, 11.844], [2.711, 4.217, 23.882], [2.896, 9.595, 19.76], [1.334, 4.216, 22.413], [0.212, 9.466, 22.116], [7.992, 5.959, 21.922], [7.986, 9.461, 21.921], [9.28, 0.698, 19.882], [3.996, 9.464, 23.513], [7.044, 2.306, 18.377], [5.465, 5.965, 22.115], [5.151, 7.714, 23.934], [6.874, 4.161, 20.302], [2.738, 9.464, 21.93], [8.1, 2.701, 16.561], [4.56, 2.268, 18.401], [0.421, 4.263, 18.592], [5.159, 0.184, 13.998], [7.956, 7.713, 23.874], [6.771, 0.624, 20.295], [1.58, 7.865, 20.27], [1.334, 7.717, 22.414], [7.922, 9.124, 14.705], [2.706, 0.714, 23.884], [8.611, 10.055, 16.392], [2.106, 0.72, 15.872], [4.002, 5.964, 23.51], [9.848, 6.046, 17.475], [6.585, 4.216, 22.408], [4.002, 7.708, 19.62], [10.397, 7.717, 23.938], [5.152, 4.215, 23.935], [2.708, 7.717, 23.886], [7.137, 10.041, 17.977], [1.614, 4.136, 20.272], [9.245, 9.464, 23.505], [2.742, 5.968, 21.929], [0.214, 2.466, 22.116], [5.461, 9.466, 22.118], [9.418, 3.011, 18.056], [9.247, 2.465, 23.506], [1.957, 9.249, 15.897], [5.673, 4.136, 18.633], [5.148, 0.716, 23.937], [3.034, 2.345, 19.856], [7.955, 0.717, 23.87], [10.395, 0.715, 23.934], [0.388, 7.698, 18.595], [6.16, 3.788, 16.61], [7.958, 4.218, 23.883], [6.885, 7.788, 20.232], [6.578, 0.716, 22.405], [7.989, 2.473, 21.922], [8.236, 9.497, 19.684], [0.217, 5.967, 22.121], [10.399, 4.214, 23.936], [1.709, 0.704, 20.244], [1.332, 0.716, 22.412], [9.246, 5.963, 23.508], [4.133, 4.153, 20.059], [0.747, 4.028, 16.259], [6.581, 7.716, 22.404], [4.334, 5.706, 18.139], [3.043, 5.86, 19.822], [3.331, 3.295, 15.837], [9.467, 9.057, 17.932], [2.74, 2.462, 21.93], [8.053, 6.047, 19.854], [5.462, 2.466, 22.117], [8.435, 2.463, 19.841], [8.649, 4.246, 15.394], [3.875, 6.39, 11.102], [3.44, 6.976, 14.657], [3.485, 6.056, 13.058], [5.144, 7.696, 17.869], [9.456, 4.475, 19.979], [9.484, 1.256, 16.225], [4.931, 4.038, 15.359], [1.743, 6.956, 15.271], [10.167, 5.558, 15.528], [0.011, 9.177, 15.332], [3.293, 8.891, 13.99], [4.484, 9.787, 18.28], [1.584, 5.979, 18.451], [5.595, 0.734, 18.837], [9.33, 8.639, 13.382], [1.752, 9.102, 17.919], [9.408, 7.594, 19.925], [7.049, 1.118, 15.615], [1.795, 2.651, 18.176], [3.795, 8.096, 16.33], [1.887, 2.446, 16.362], [6.952, 5.74, 18.276], [5.6, 2.802, 14.225], [4.207, 0.668, 20.224]]}, "structure_after_r2SCAN": {"cell_angstrom": [10.5, 10.5, 29.0], "elements": "O O O O O O O O Si O Si O O O Si O Si O O Si O Si O O Si Si Si O O O Si O O O Si O Si O O O Si O O O O O O O O Si Si Si Si O Si O O O O Si O O Si O Si O Si O O O Si Si Hf O O Hf Hf O O O O Hf O O O O O Hf O Hf O O O O Hf O O Hf O Hf O Hf O O O O O O Hf O O O O Hf Hf Hf O Hf O O Hf O O O Hf O Hf O O O Hf Hf O O Hf O Hf O O O Hf O Hf O Po Ti O Po O O Ti O Po O O O O Ti Po O O O O O Ti O O O", "tags": "001010101101101100101000000111100101010101101000101000101111001110101011212122221212212111121121211212122211222212112122112122122122112111121211111111111111111111111111", "positions_angstrom": [[5.346, 7.885, 5.381], [6.791, 5.822, 5.782], [6.582, 10.401, 10.31], [0.037, 2.566, 6.597], [5.117, 5.801, 15.185], [3.437, 4.273, 8.016], [8.649, 5.897, 11.889], [1.665, 0.792, 5.629], [4.466, 9.842, 13.049], [7.463, 2.185, 10.14], [1.586, 2.216, 6.391], [7.256, 5.016, 9.762], [0.857, 9.607, 10.44], [2.336, 8.826, 7.128], [7.687, 0.723, 9.446], [1.762, 3.628, 9.759], [7.77, 0.373, 6.23], [4.191, 5.452, 5.758], [7.425, 1.338, 12.757], [1.474, 7.513, 7.604], [7.301, 3.878, 12.112], [8.383, 5.905, 6.051], [7.542, 0.557, 7.826], [5.347, 9.317, 7.578], [9.937, 8.491, 5.841], [5.214, 8.133, 8.692], [2.143, 9.734, 5.767], [0.495, 4.435, 11.896], [5.358, 8.863, 12.076], [4.025, 8.113, 9.741], [10.344, 0.269, 10.983], [5.153, 6.782, 7.777], [8.458, 3.424, 7.917], [2.636, 2.796, 12.046], [2.932, 2.97, 8.831], [3.662, 0.377, 12.059], [5.375, 6.476, 6.18], [5.949, 6.21, 11.718], [8.534, 5.994, 7.677], [2.488, 7.92, 11.64], [9.028, 3.075, 6.419], [5.279, 2.439, 11.71], [9.851, 4.984, 9.686], [8.937, 9.77, 5.931], [0.158, 7.091, 11.219], [9.098, 7.178, 5.305], [3.725, 9.862, 5.326], [1.899, 6.135, 6.824], [9.173, 0.244, 9.874], [8.52, 4.809, 8.787], [6.642, 8.938, 11.038], [2.922, 4.879, 6.585], [5.168, 9.394, 5.949], [10.449, 7.977, 7.296], [6.576, 1.319, 14.179], [0.84, 8.941, 5.062], [6.528, 8.019, 9.679], [0.414, 1.788, 11.059], [10.006, 10.42, 12.542], [1.271, 3.147, 11.226], [6.382, 10.398, 5.516], [2.355, 1.893, 7.778], [1.311, 8.069, 10.577], [3.796, 2.026, 9.802], [6.884, 2.404, 11.654], [8.192, 1.866, 5.722], [3.837, 1.854, 11.432], [2.261, 3.598, 5.794], [1.601, 7.294, 9.181], [8.988, 4.465, 5.567], [10.064, 5.588, 11.17], [7.211, 5.297, 11.37], [4.546, 2.547, 23.447], [7.998, 8.652, 11.83], [3.257, 4.3, 23.817], [3.427, 9.669, 19.708], [1.88, 4.299, 22.347], [0.758, 9.55, 22.05], [8.538, 6.042, 21.856], [8.532, 9.544, 21.856], [9.811, 0.787, 19.787], [4.542, 9.547, 23.448], [7.503, 2.369, 18.307], [6.011, 6.048, 22.049], [5.697, 7.797, 23.868], [7.402, 4.248, 20.221], [3.284, 9.548, 21.864], [8.53, 2.766, 16.5], [5.024, 2.353, 18.331], [0.902, 4.335, 18.561], [5.45, 0.165, 14.034], [8.502, 7.796, 23.808], [7.319, 0.732, 20.222], [2.118, 7.949, 20.202], [1.88, 7.8, 22.349], [8.164, 9.143, 14.732], [3.252, 0.798, 23.818], [9.068, 10.092, 16.35], [2.364, 0.771, 15.739], [4.548, 6.047, 23.445], [10.278, 6.133, 17.5], [7.131, 4.299, 22.342], [4.548, 7.78, 19.584], [10.943, 7.8, 23.872], [5.698, 4.298, 23.869], [3.254, 7.8, 23.82], [7.634, 10.092, 17.92], [2.152, 4.196, 20.194], [9.791, 9.547, 23.44], [3.288, 6.051, 21.863], [0.76, 2.55, 22.051], [6.007, 9.55, 22.052], [9.846, 3.143, 17.977], [9.793, 2.549, 23.44], [2.278, 9.3, 15.824], [6.165, 4.228, 18.59], [5.694, 0.799, 23.871], [3.526, 2.428, 19.79], [8.501, 0.8, 23.805], [10.941, 0.798, 23.869], [0.903, 7.77, 18.567], [6.588, 3.838, 16.546], [8.504, 4.301, 23.818], [7.402, 7.876, 20.123], [7.124, 0.799, 22.339], [8.535, 2.556, 21.856], [8.764, 9.578, 19.636], [0.763, 6.05, 22.056], [10.945, 4.297, 23.871], [2.25, 0.772, 20.162], [1.878, 0.799, 22.347], [9.792, 6.046, 23.442], [4.658, 4.239, 20.009], [1.189, 4.138, 16.214], [7.127, 7.799, 22.339], [4.826, 5.801, 18.068], [3.554, 5.938, 19.756], [3.697, 3.251, 15.845], [9.978, 9.131, 17.876], [3.286, 2.545, 21.865], [8.581, 6.124, 19.783], [6.008, 2.55, 22.051], [8.916, 2.516, 19.778], [9.068, 4.34, 15.361], [3.907, 6.472, 11.18], [3.815, 7.021, 14.814], [3.637, 6.224, 13.117], [5.687, 7.778, 17.863], [9.984, 4.549, 19.953], [9.91, 1.313, 16.185], [5.283, 4.008, 15.372], [2.13, 7.034, 15.484], [10.569, 5.653, 15.564], [0.319, 9.162, 15.232], [3.484, 8.971, 14.013], [4.998, 9.853, 18.236], [2.066, 6.042, 18.406], [6.078, 0.826, 18.792], [9.445, 8.65, 13.332], [2.256, 9.16, 17.849], [9.933, 7.68, 19.895], [7.476, 1.183, 15.505], [2.209, 2.672, 18.129], [4.344, 8.192, 16.254], [2.2, 2.468, 16.329], [7.424, 5.842, 18.211], [5.871, 2.781, 14.192], [4.746, 0.766, 20.179]]}, "run_times": ["melt and quench of 2 cells with the learned potential PET-MAD, 64 runs (168 atoms): 2,137 to 4,847 s each on 4 vCPUs (AMD EPYC, Intel Xeon).", "r²SCAN relaxation, 127 runs (168 atoms): 443 to 2,405 s each on 16 vCPUs (AMD EPYC, Intel Xeon).", "HSE06 single point, 4 runs (168 atoms): 873 to 1,854 s each on 16 vCPUs (AMD EPYC, Intel Xeon)."]}